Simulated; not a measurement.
{"formula": "CsLaSnSe3", "space_group": "P2_1/m", "property": "Mössbauer parameters", "of": {"nucleus": "119Sn"}, "method": {"name": "r²SCAN+rVV10", "program": "dft", "known_error": "In our tests its isomer shifts missed 27 measured ones by 0.12 mm/s on average, and its splittings were typically a quarter off, and too large for tin(II)."}, "notes": ["The parameters are for atoms at rest. Velocities are for the γ ray of 23.87 keV. The splitting has the sign of eQVzz, for the excited level's tabulated quadrupole moment Q of −132 mb (Stone, IAEA, INDC(NDS)-0833, 2021).", "The isomer shift is against CaSnO₃ or SnO₂, from the density at the nucleus by a straight line that is fitted to the measured shifts of 27 sites. How well it ranks similar crystals hasn't been tested.", "Spin–orbit coupling is left out, which can move the gradients at and beside Sn. In our tests it moved some heavy elements' by next to nothing, and Bi's in Bi₂Se₃ by over half.", "The remaining notes are on the crystal's structure and ground state.", "The gap in r²SCAN+rVV10 is typically 20 to 30% too narrow, by our tests."], "values": {"sites": {"Sn": {"isomer_shift_mm_per_s": 2.87, "quadrupole_splitting_mm_per_s": 0.98, "Vzz_1e21_V_per_m2": -11.8, "asymmetry": 0.12, "Vzz_axis": "at 37° to its shortest bond (to Se)"}}}, "structure": {"cell": {"a": 9.209, "b": 4.307, "c": 11.753, "beta": 108.18}, "sites": [["Cs", "2e", 0.2417, 0.25, 0.2779], ["La", "2e", 0.648, 0.25, 0.1524], ["Sn", "2e", 0.134, 0.25, 0.5606], ["Se", "2e", 0.1058, 0.25, 0.7768], ["Se", "2e", 0.5863, 0.25, 0.8899], ["Se", "2e", 0.6663, 0.25, 0.4169]], "relaxed_in": "r²SCAN+rVV10", "starting_structure": "a calculated one from the Alexandria database"}, "ground_state": {"method": "r²SCAN+rVV10", "program": "dft", "energy_above_hull_meV_per_atom": 28, "magnetic_order": "none"}, "notes_on_the_results": {"notes": ["By Löwdin's projections, Sn's valence shell holds 1.63 s and 2.02 p electrons, of which the p orbital along the axis of Vzz holds 0.75 electrons, and the two across it 0.63 each on average. These counts move charge from anions to cations, so they compare only between sites with like neighbours, and to about 0.03 electron. In our tests an imbalance of under 0.2 electron followed the gradient poorly. In a few test crystals an s electron was worth about +3.6 mm/s of shift, and a p electron −0.4."]}, "run_times": {"this_property": ["r²SCAN+rVV10 single point with electric field gradients (12 atoms, 96 k-points): 19 s on 16 vCPUs (Intel Xeon).", "r²SCAN+rVV10 single point (12 atoms, 96 k-points): 22 s on 16 vCPUs (Intel Xeon).", "Together these used 11 vCPU-minutes."]}}